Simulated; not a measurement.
{"formula": "Y2PdPtGa4", "space_group": "Amm2", "property": "relaxed structure and formation energy", "method": {"name": "r²SCAN", "program": "dft", "known_error": "On alloys and other crystals with few anions or none in our tests, it missed measured formation enthalpies by 0.05 eV per atom and volumes by 1.5% on average. Its competing phases and elements may have used any of our builds. Put on one zero, their energies agreed within 0.13 meV per atom in nine of ten, but about one magnetic run in fifty ended in another state."}, "notes": ["A learned potential took the relaxation's first steps, and DFT finished it. No distortion of lower symmetry was looked for, except any that an order of spins or orbitals brings, so the crystal may be unstable against one.", "The values with spin–orbit coupling rest on a further run, with no atom moved. All the others leave it out.", "The hull is built from a list of measured and predicted phases of these elements, in the same method. Most of those were relaxed by a learned potential and then loosely by DFT, which in a few left the potential's cell as it was.", "In our tests the cohesive energies of 22 transition metals missed by 0.4 eV per atom on average, and a compound carries its elements' errors in proportion.", "The states at the Fermi level are averaged over about 0.1 eV.", "A label such as Y1 counts that element's sites, in the structure's order.", "The formation energy is relative to hcp Y (ferromagnetic in r²SCAN, unlike the real metal; the moments lower that metal by about 40 meV per Y atom), fcc Pd (ferromagnetic in r²SCAN, unlike the real metal; the moments lower that metal by about 10 meV per Pd atom), fcc Pt and α-Ga.", "Our list of phases has no other structure of this formula, so none was compared."], "values": {"formation_energy_eV_per_atom": -0.934, "energy_above_hull_meV_per_atom": 2, "cohesive_energy_eV_per_atom": 4.61, "band_gap_eV": 0.0, "states_at_fermi_level_per_eV_per_atom": 0.36, "unenhanced_sommerfeld_coefficient_mJ_per_K2_per_mol_of_atoms": 0.86, "density_g_per_cm3": 8.6, "volume_Å3_per_atom": 18.31, "magnetic_order": "none", "formation_energy_with_spin_orbit_eV_per_atom": -0.931, "band_gap_with_spin_orbit_eV": 0.0, "states_at_fermi_level_with_spin_orbit_per_eV_per_atom": 0.36, "dimensions_of_bonding": 3, "is_polar": true, "nearest_neighbours_Å": {"Ga–Ga": 2.57, "Pd–Ga": 2.63, "Pt–Ga": 2.64, "Y–Pd": 2.93, "Y–Pt": 2.93}, "neighbours": {"Y1": "3 Pd (1 at 2.93 and 2 at 3.06 Å) and 10 Ga (4 at 3.00, 2 at 3.16 and 4 at 3.35 Å)", "Y2": "3 Pt (1 at 2.93 and 2 at 3.06 Å) and 10 Ga (4 at 3.00, 2 at 3.15 and 4 at 3.36 Å)", "Pd": "6 Ga (2 at 2.63 and 4 at 2.65 Å) and 3 Y (1 at 2.93 and 2 at 3.06 Å)", "Pt": "6 Ga (2 at 2.64 and 4 at 2.65 Å) and 3 Y (1 at 2.93 and 2 at 3.06 Å)", "Ga1": "2 Ga at 2.57 and 2.71 Å, 1 Pt at 2.64 Å, 2 Pd at 2.65 Å and 5 Y (2 at 3.00, 1 at 3.16 and 2 at 3.35 Å)", "Ga2": "2 Ga at 2.59 and 2.71 Å, 1 Pd at 2.63 Å, 2 Pt at 2.65 Å and 5 Y (2 at 3.00, 1 at 3.15 and 2 at 3.36 Å)"}, "shortest_distances_of_other_pairs_Å": {"Y–Y": 3.74}, "lowest_mixture_of_other_formulas": [{"formula": "YPdGa2", "space_group": "Cmcm", "share_of_atoms": 0.5, "formation_energy_eV_per_atom": -0.857, "structure_is_from": "the Materials Project"}, {"formula": "YPtGa2", "space_group": "Cmcm", "share_of_atoms": 0.5, "formation_energy_eV_per_atom": -1.015, "structure_is_by_analogy": true}], "energy_above_that_mixture_meV_per_atom": 2}, "structure": {"cell": {"a": 6.597, "b": 4.384, "c": 10.131}, "sites": [["Y", "2a", 0, 0, 0], ["Y", "2b", 0.5, 0, 0.174], ["Pd", "2a", 0, 0, 0.2888], ["Pt", "2b", 0.5, 0, 0.8847], ["Ga", "4c", 0.195, 0, 0.7154], ["Ga", "4c", 0.3033, 0, 0.4573]], "relaxed_in": "r²SCAN", "before_relaxation": {"source": "a calculated one from the Open Quantum Materials Database", "space_group": "Amm2", "cell": {"a": 6.713, "b": 4.379, "c": 10.216}, "sites": [["Y", "2a", 0, 0, 0], ["Y", "2b", 0.5, 0, 0.1644], ["Pd", "2a", 0, 0, 0.2876], ["Pt", "2b", 0.5, 0, 0.8761], ["Ga", "4c", 0.1961, 0, 0.7125], ["Ga", "4c", 0.3022, 0, 0.4502]]}}, "notes_on_the_results": {"notes": ["The relaxed crystal is itself among the listed phases, one from OQMD.", "No lower state came from starting with parallel or opposed spins."]}, "run_times": {"relaxation_and_ground_state": ["The learned potential PET-MAD, first guess at the structure, which DFT may not use (8 atoms): 14 s on 4 vCPUs (AMD EPYC).", "r²SCAN single point, 8 runs (8 atoms): from 12 s (240 k-points, light settings) to 36 s (600 k-points) on 4 vCPUs (AMD EPYC), summing to 3.0 min.", "r²SCAN single point, 4 runs (16 atoms, spin-polarised, light settings): from 17 s (120 k-points) to 29 s (160 k-points) on 16 vCPUs (AMD EPYC), summing to 89 s.", "r²SCAN relaxation (8 atoms, 300 k-points, 5 steps): 11 s on 16 vCPUs (AMD EPYC).", "r²SCAN single point with band energies (8 atoms, 288 k-points, bands at 262 k-points): 16 s on 16 vCPUs (AMD EPYC).", "r²SCAN single point with density of states (8 atoms, 144 k-points, 1,152-point k-mesh for the density of states): 40 s on 4 vCPUs (AMD EPYC).", "r²SCAN+SOC single point with density of states (8 atoms, 144 k-points, 1,152-point k-mesh for the density of states): 32 s on 16 vCPUs (AMD EPYC).", "Together these used 55 vCPU-minutes."]}}